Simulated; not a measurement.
{"what": "The least recoil energy that knocks S off a surface, as in sputtering and in the ion step of plasma atomic layer etching", "surface": "bare Mo(100), then modified (added S: 4 in the cell, or 5.1 per nm²)", "kick": "It's given to the S atom, along the outward normal.", "series": "Other records change the material, its ending, the modifier, its coverage, the kicked atoms or the angle.", "method": "Born–Oppenheimer molecular dynamics in plane-wave PAW DFT, with r²SCAN in VASP, a cutoff of 400 eV and no dipole correction. It has a shifted 2×2 mesh, Gaussian smearing of 0.2 eV, whose free energy it follows, and the PAW files Mo and S.", "search": "The kicked atoms are given one common velocity, and the rest start still, at 0 K. Velocity Verlet moves them on VASP's forces, with no thermostat and a time step that keeps each move under about 0.1 Å. As bonds stretch, the electrons are solved again from spin-polarised starts, and a lower state is taken. A trial near the threshold then goes back to about where that state became the lower. The energy that it still gains is added to the outward motion of the kicked atoms and their ligands. A trial ends once the leading atom has turned back, or has come clear, with whatever it carries, by 2.5 Å more than the covalent radii's sum and at least 4 Å, or by 0.8 Å less once it's over the whole slab and pulled by under 0.2 eV/Å. One that does neither in 1.6 ps or 700 steps, or that nears the slab's next image, counts as not leaving. One that is clear counts as leaving if it has energy to spare. That is its kinetic energy along the normal, less the binding that remains and the numerical drift of the total energy, of which a hot molecule, or one with atoms that weren't kicked, is charged only its rise's share. The binding comes from the slab and the fragment calculated apart, each neutral and as it stands. Kicks are tried until one that takes it off and one that doesn't lie within 6%. That assumes that a stronger kick never does less, which can fail where the atom runs into others or can take them with it. Where that seemed likely, a weaker kick was tried too.", "limits": "This is one site and one direction, and counts only the first flight. What leaves is taken to be neutral, and the electrons stay in their lowest state that was found. Their total spin is free to change, which a real flight may be too quick for, and would then cost more. There are no vibrations, which would spread the threshold, and no spin–orbit coupling, which would lower it for a heavy open-shell atom. It isn't the ion energy at which sputtering begins, since an ion passes on only part of its energy, and that has to be turned outwards.", "check_against_measurements": "Three thresholds in r²SCAN were checked against electron-beam damage. A threshold's largest part is the energy to free an atom, which was checked by 24 elements' cohesive energies, without zero-point or spin–orbit terms. In r²SCAN those are a mean of 0.36 eV (6%) off, and the differences between elements 0.51 eV (25%), of which 94% have the right sign. The three thresholds meet the marks that were set beforehand, but those differences miss theirs, of 20%, so a comparison between elemental solids is rough. Its bonds to other elements weren't checked.", "slab": "Mo₅₆S₄, over 79 Å². The slab was cut from the bulk crystal, with 7 atomic layers. The lowest 2 are held at the bulk's places. The modified layer is the lowest, in r²SCAN+rVV10 in our DFT code, of those that learned potentials proposed after 7,856 trial structures. A plasma leaves a layer that is less ordered, and often thicker. Its lattice is r²SCAN+rVV10's, from our DFT code. Its free atoms were relaxed in r²SCAN in VASP, to a largest force of 0.04 eV/Å.", "threshold_in_r²SCAN": {"eV": 7.23, "between_eV": [7.082, 7.471], "found": "where the spare energy vanishes, by interpolation", "the_S_leaves_just_above_it_as": "S", "ratio_to_the_frozen_removal_energy": 1.05}, "the_kicked_atoms": {"about": "In r²SCAN, before the kick. Bonds are judged by distance, up to 1.25 times the covalent radii's sum, but none is counted between a compound's cations, and only one for an H on a non-metal. Bader's charges scatter by about 0.1 e between like atoms.", "kicked_mass_Da": 32.1, "depth_of_the_S_under_the_highest_atom_Å": 0.0, "bonds_to_the_rest_Å": {"S–Mo": [2.46, 2.46, 2.46, 2.46, 2.61]}, "Bader_charges_e": {"the_kicked_S": -0.97, "mean_of_the_atoms_that_hold_it": {"Mo": 0.28}}}, "frozen_removal_energy": {"about": "The energy to take the kicked atoms far away with every atom frozen, theirs and the slab's, as single points on the r²SCAN structure. The slab and the free atoms are each neutral, and each the lowest that a few starting spins led to. The other methods start from r²SCAN's electronic states, and only rVV10 has long-range dispersion. Nothing relaxes, so it's more than a desorption energy.", "eV": {"r²SCAN": 6.91, "r²SCAN+rVV10": 7.13, "PBEsol": 7.44, "RPBE": 6.18}, "the_methods": "agree that it costs energy", "spread_eV": 1.25, "spread_%_of_r²SCAN's": 18.1, "moments_in_r²SCAN_μB": {"free S": 2, "the slab that is left": 0.0}}, "trials_in_r²SCAN": [{"kick_eV": 7.082, "outcome": "S comes clear, but would fall back", "after_fs": 134, "steps_calculated": 57, "highest_rise_Å": 3.72, "kinetic_energy_along_the_normal_eV": 0.17, "binding_that_remains_eV": 0.3, "spare_eV": -0.16, "gained_by_changes_of_spin_state_eV": 0.02, "drift_of_the_total_energy_%_of_the_kick": 0.4}, {"kick_eV": 7.471, "outcome": "S leaves", "after_fs": 105, "steps_calculated": 50, "highest_rise_Å": 3.7, "kinetic_energy_along_the_normal_eV": 0.58, "binding_that_remains_eV": 0.31, "spare_eV": 0.26, "gained_by_changes_of_spin_state_eV": 0.03, "drift_of_the_total_energy_%_of_the_kick": 0.2}, {"kick_eV": 9.973, "outcome": "S leaves", "after_fs": 65, "steps_calculated": 50, "highest_rise_Å": 3.66, "kinetic_energy_along_the_normal_eV": 3.05, "binding_that_remains_eV": 0.34, "spare_eV": 2.84, "gained_by_changes_of_spin_state_eV": 0.01, "drift_of_the_total_energy_%_of_the_kick": -1.3}], "the_slowest_flight_that_left": {"about": "In r²SCAN, after the kick of 7.471 eV. The rise, the kinetic energy and the pull are along the normal, for the centre of mass of the kicked atoms with any ligands that hung on them, less any that have broken away. Their moment is that within the PAW spheres, which hold only part of it.", "columns": ["fs", "rise_Å", "kinetic_energy_eV", "the_cell's_potential_energy_eV", "pull_back_eV_per_Å", "moment_μB"], "rows": [[8.13, 0.54, 6.73, 0.73, 2.22, 0.0], [17.01, 1.07, 5.29, 2.11, 3.09, 0.0], [25.47, 1.51, 3.85, 3.43, 3.29, 0.0], [37.99, 2.04, 2.21, 4.9, 2.76, 0.0], [54.43, 2.57, 1.37, 5.72, 1.21, 0.66], [71.41, 3.01, 0.93, 6.34, 0.8, 0.81], [96.02, 3.53, 0.63, 6.73, 0.34, 0.92]], "hardest_pull_eV_per_Å": 3.31, "at_a_rise_of_Å": 1.34, "as_S_comes_clear": {"angle_from_the_normal_deg": 0, "kinetic_energy_of_its_sideways_motion_eV": 0.0, "kinetic_energy_of_the_slab_eV": 0.17, "largest_move_of_an_atom_of_the_slab_Å": 0.24}}, "least_energy_of_a_particle_that_could_give_the_kick": {"about": "By the kinematics of one elastic head-on collision, from the r²SCAN threshold. They hold only for one direct hit from behind the atom, as by an electron that has crossed a thin foil, and aren't thresholds for a plasma's ions.", "an_ion_eV": {"He": 18.3, "Ne": 7.63, "Ar": 7.32, "Kr": 9.03, "Xe": 11.5}, "an_electron_keV": 96.5}, "tests_of_the_method": {"The frozen removal energy in r²SCAN on a shifted 4×4 mesh": {"eV": 6.88, "difference_eV": -0.03, "difference_%": -0.4}}, "structure": {"about": "In Å, with atoms counted from 0.", "cell": [[8.893, 0.0, 0.0], [0.0, 8.893, 0.0], [0.0, 0.0, 24.4]], "symbols": ["Mo", "Mo", "Mo", "Mo", "Mo", "Mo", "Mo", "Mo", "Mo", "Mo", "Mo", "Mo", "Mo", "Mo", "Mo", "Mo", "Mo", "Mo", "Mo", "Mo", "Mo", "Mo", "Mo", "Mo", "Mo", "Mo", "Mo", "Mo", "Mo", "Mo", "Mo", "Mo", "Mo", "Mo", "Mo", "Mo", "S", "Mo", "Mo", "Mo", "Mo", "Mo", "Mo", "Mo", "Mo", "Mo", "Mo", "Mo", "Mo", "Mo", "Mo", "Mo", "Mo", "Mo", "Mo", "Mo", "Mo", "S", "S", "S"], "positions": [[0.0, 2.223, 2.0], [2.223, 4.446, 2.0], [0.0, 6.67, 2.0], [2.223, 0.0, 2.0], [4.446, 2.223, 2.0], [6.67, 4.446, 2.0], [4.446, 6.67, 2.0], [6.67, 0.0, 2.0], [0.0, 0.0, 3.572], [2.223, 2.223, 3.572], [0.0, 4.446, 3.572], [2.223, 6.67, 3.572], [4.446, 0.0, 3.572], [6.67, 2.223, 3.572], [4.446, 4.446, 3.572], [6.67, 6.67, 3.572], [0.0, 6.67, 5.103], [2.223, 0.0, 5.103], [0.0, 2.223, 5.103], [2.223, 4.446, 5.103], [0.0, 4.446, 6.725], [2.223, 6.67, 6.718], [0.0, 0.0, 6.725], [2.223, 2.223, 6.718], [0.0, 2.223, 8.251], [2.223, 4.446, 8.251], [0.0, 6.67, 8.251], [2.223, 0.0, 8.251], [0.0, 0.0, 9.798], [2.223, 2.223, 9.868], [0.0, 4.447, 9.798], [2.223, 6.67, 9.868], [0.0, 6.669, 11.345], [2.223, 0.0, 11.345], [0.0, 2.223, 11.345], [2.223, 4.446, 11.345], [0.0, 4.446, 12.408], [4.446, 6.67, 5.103], [6.669, 0.0, 5.103], [4.446, 2.223, 5.103], [6.669, 4.446, 5.103], [4.446, 4.446, 6.725], [6.67, 6.67, 6.718], [4.446, 0.0, 6.725], [6.67, 2.223, 6.718], [4.446, 2.223, 8.251], [6.669, 4.446, 8.251], [4.446, 6.67, 8.251], [6.669, 0.0, 8.251], [4.446, 0.0, 9.798], [6.669, 2.223, 9.868], [4.446, 4.446, 9.798], [6.669, 6.67, 9.868], [4.446, 6.67, 11.345], [6.669, 0.0, 11.345], [4.446, 2.223, 11.345], [6.669, 4.446, 11.345], [4.446, 4.446, 12.408], [8.893, 0.0, 12.408], [4.446, 8.893, 12.408]], "held_atoms": [0, 1, 2, 3, 4, 5, 6, 7, 8, 9, 10, 11, 12, 13, 14, 15], "kicked_atoms": [36], "direction_of_the_kick": [0, 0, 1], "moves_of_over_0.2_Å_by_the_end_of_the_trial_at_7.471_eV": {"Mo 32": [0.0, -0.24, 0.06], "Mo 34": [0.0, 0.24, 0.06], "Mo 35": [-0.24, 0.0, 0.06], "S 36": [0.0, 0.0, 3.7], "Mo 56": [0.24, 0.0, 0.06]}}, "run_times": ["r²SCAN relaxation in VASP (60 atoms): 1,405 s on 32 vCPUs (Intel Xeon).", "single point in VASP (r²SCAN), 7 runs (59 to 60 atoms): 143 to 1,373 s each on 32 vCPUs (AMD EPYC).", "single points of a free atom or molecule in VASP, in several spin states (r²SCAN) (1 atoms): 117 s on 16 vCPUs (AMD EPYC).", "a leg of a r²SCAN trajectory in VASP, 6 runs (60 atoms): 2,421 to 9,045 s each on 32 vCPUs (AMD EPYC, Intel Xeon).", "single points in VASP (r²SCAN, r²SCAN+rVV10, PBEsol, RPBE), 2 runs (59 to 60 atoms): 322 to 412 s each on 32 vCPUs (AMD EPYC, Intel Xeon).", "single points of a free atom or molecule in VASP, in several spin states (r²SCAN, r²SCAN+rVV10, PBEsol, RPBE) (1 atoms): 101 s on 16 vCPUs (AMD EPYC).", "r²SCAN single point in VASP, with Bader's charges by critic2 (60 atoms): 173 s on 32 vCPUs (AMD EPYC)."]}